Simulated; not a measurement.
{"material": "amorphous Al₀.₆Y₀.₄O₁.₂₉N₀.₁₄ on GaN", "family": "amorphous insulators on GaN and silicon carbide", "design": {"channel": "GaN", "host": "Al", "guest": "Y", "share": 0.4, "nitrogen": 0.1}, "what": "one cell of amorphous Al₀.₆Y₀.₄O₁.₂₉N₀.₁₄", "formula": "Al28Y19N7O60", "method": "Quenched from the melt with the learned potential PET-MAD, which also gave the vibrations, and relaxed with its cell in r²SCAN (our DFT code). The gap with vibrations is from one snapshot, so its difference from the gap at rest is noisy. A gap is at Γ. It passes over one filled level for every 20 anions, and up to as many empty ones that are spread over fewer than ten atoms. The optical permittivity is from r²SCAN in VASP.", "check_against_measurements": {"summary": "Barriers for holes were compared with 18 photoemission values from three groups, mostly of simple oxides on GaN. A change of insulator within one group's values was 0.63 eV off, against 1.03 eV for predicting no change, but among the metal oxides alone it was hardly better than predicting no change. Barriers for electrons failed the same check (1.6 eV off, no better than no change), and oxynitrides, the interface's own dipole and the other properties are unchecked.", "properties": {"barrier for holes": {"bar": "missed, with an error in a change of 0.63 eV, where 0.5 was allowed and predicting no change gives 1.03", "least_change_taken_as_resolved": "0.65 eV"}}, "failed": {"barrier for electrons": "an error in a change of 1.63 eV, against a bar of 0.50 and 1.60 for predicting no change"}}, "known_limit": "Against 12 measured cases on GaN and SiC, ten of this method's conduction edges were within about 0.8 eV, as often high as low. MgO's was about 3 eV too low, and that of an oxide of Al and Ti 1.5 eV too high. So a change in the barrier for electrons between insulators was no better than predicting none.", "caveats": ["By our own rule, a cell is partly crystallised if its cations' strongest Bragg peak is over half a perfect crystal's. Glassy ones have 0.15 to 0.4 of it, and some lie between.", "The hybrid's gaps of these glasses can miss those of real films by about 2 eV either way. Silica's is 9.9 eV against a measured 8.9 (Afanas'ev and Stesmans, 2000), and MgO's barriers on GaN are 2.3 eV for holes and 0.1 for electrons, against a measured 1.2 and 2.8 (Supardan and colleagues, 2019)."], "quench_ps": 14.4, "partly_crystallised": false, "density_g_cm3": 3.796, "optical_permittivity_zz": 3.237, "gap_ev": {"r2scan": 3.574, "hse06": 4.524, "dielectric_dependent_pbe0": 5.767, "dielectric_dependent_pbe0_with_vibrations": 5.741}, "cations": {"Al": {"anions_around": 4.071, "median_bond_angstrom": 1.773}, "Y": {"anions_around": 6.474, "median_bond_angstrom": 2.301}}, "largest_force_left_ev_angstrom": 0.056, "structure_from_learned_potential": {"lattice_angstrom": [[11.539, 0.0, 0.0], [0.0, 11.539, 0.0], [0.0, 0.0, 11.539]], "sites_fractional": [["O", 0.3977, 0.0638, 0.3069], ["O", 0.2419, 0.3027, 0.7861], ["Y", 0.124, 0.6734, 0.2344], ["Al", 0.3508, 0.4047, 0.7394], ["Al", 0.2058, 0.0432, 0.9742], ["O", 0.8382, 0.8577, 0.7205], ["O", 0.3626, 0.6724, 0.9917], ["Al", 0.9195, 0.2079, 0.1228], ["Al", 0.615, 0.8004, 0.0884], ["O", 0.0001, 0.2115, 0.6648], ["Al", 0.9794, 0.5688, 0.52], ["N", 0.9125, 0.0429, 0.1039], ["O", 0.8915, 0.4557, 0.5745], ["Al", 0.5477, 0.2213, 0.6673], ["Al", 0.2966, 0.1612, 0.7639], ["Al", 0.981, 0.4817, 0.0282], ["Y", 0.7272, 0.759, 0.5893], ["N", 0.0498, 0.0732, 0.4658], ["Al", 0.5503, 0.401, 0.8694], ["O", 0.6185, 0.5314, 0.9038], ["O", 0.6283, 0.2835, 0.9234], ["O", 0.4788, 0.6438, 0.4082], ["Y", 0.6749, 0.5228, 0.1017], ["Al", 0.6829, 0.2743, 0.4715], ["O", 0.9787, 0.5917, 0.3594], ["O", 0.9568, 0.8825, 0.9185], ["O", 0.0412, 0.467, 0.8733], ["Al", 0.9309, 0.3082, 0.5648], ["O", 0.3044, 0.7246, 0.2371], ["Y", 0.4637, 0.2095, 0.0033], ["O", 0.6035, 0.7851, 0.9332], ["O", 0.7149, 0.2955, 0.3275], ["Y", 0.4841, 0.6676, 0.8165], ["O", 0.8764, 0.8574, 0.3113], ["O", 0.4195, 0.8365, 0.7733], ["Y", 0.8622, 0.4318, 0.3087], ["Al", 0.4174, 0.389, 0.2215], ["N", 0.5628, 0.6761, 0.166], ["O", 0.3555, 0.2665, 0.1544], ["O", 0.3587, 0.5099, 0.153], ["O", 0.7678, 0.2291, 0.1046], ["O", 0.5535, 0.2023, 0.512], ["O", 0.6762, 0.7676, 0.4007], ["Al", 0.7414, 0.2218, 0.84], ["Y", 0.3189, 0.7658, 0.4278], ["O", 0.1198, 0.5317, 0.5617], ["O", 0.2864, 0.7121, 0.6045], ["O", 0.1979, 0.2162, 0.3224], ["N", 0.9103, 0.7113, 0.5414], ["Y", 0.0224, 0.2814, 0.8463], ["Y", 0.4408, 0.9267, 0.9321], ["Al", 0.6543, 0.2638, 0.1974], ["Y", 0.8023, 0.7712, 0.8918], ["O", 0.8352, 0.6238, 0.7557], ["Y", 0.8348, 0.058, 0.6364], ["O", 0.5706, 0.0573, 0.9367], ["O", 0.24, 0.222, 0.5558], ["O", 0.5645, 0.1467, 0.1597], ["O", 0.2238, 0.9007, 0.917], ["Al", 0.2062, 0.6015, 0.67], ["Al", 0.9082, 0.8917, 0.1601], ["O", 0.0791, 0.1077, 0.9221], ["Al", 0.9748, 0.7864, 0.6681], ["O", 0.2788, 0.9401, 0.5096], ["O", 0.5989, 0.6287, 0.6597], ["O", 0.4116, 0.3832, 0.9287], ["O", 0.331, 0.1058, 0.905], ["O", 0.7057, 0.5432, 0.2965], ["N", 0.5142, 0.3742, 0.7172], ["O", 0.8395, 0.1071, 0.8765], ["Y", 0.2397, 0.8722, 0.7094], ["O", 0.397, 0.3932, 0.372], ["Al", 0.0514, 0.1953, 0.3635], ["Al", 0.6063, 0.6574, 0.3217], ["Al", 0.5226, 0.0192, 0.2341], ["Y", 0.2207, 0.3798, 0.4603], ["O", 0.0272, 0.7979, 0.1368], ["O", 0.9296, 0.6384, 0.9582], ["Al", 0.1172, 0.9306, 0.4761], ["Y", 0.2697, 0.4994, 0.9809], ["O", 0.325, 0.457, 0.5964], ["Al", 0.9606, 0.7565, 0.3987], ["O", 0.3013, 0.5478, 0.7912], ["Al", 0.4037, 0.6573, 0.1423], ["O", 0.8311, 0.3375, 0.7949], ["O", 0.519, 0.9167, 0.1194], ["O", 0.0638, 0.8983, 0.6206], ["Al", 0.1175, 0.1357, 0.5963], ["Y", 0.095, 0.765, 0.9621], ["O", 0.814, 0.2193, 0.5279], ["Al", 0.9517, 0.0302, 0.9507], ["O", 0.1114, 0.5554, 0.0788], ["N", 0.0836, 0.6934, 0.7583], ["Y", 0.4951, 0.491, 0.5195], ["O", 0.9548, 0.2512, 0.261], ["O", 0.4243, 0.1346, 0.6865], ["O", 0.244, 0.0545, 0.1166], ["O", 0.7657, 0.8475, 0.0869], ["Y", 0.7089, 0.0481, 0.0634], ["O", 0.0309, 0.3258, 0.4509], ["O", 0.666, 0.4143, 0.5278], ["O", 0.6801, 0.1602, 0.714], ["Al", 0.7405, 0.903, 0.3738], ["Al", 0.2882, 0.1479, 0.2232], ["Al", 0.9734, 0.5909, 0.8162], ["O", 0.5618, 0.379, 0.1572], ["O", 0.9881, 0.316, 0.0309], ["O", 0.6617, 0.9912, 0.2842], ["Y", 0.3761, 0.11, 0.495], ["O", 0.1956, 0.064, 0.7082], ["N", 0.1151, 0.7963, 0.39], ["O", 0.8613, 0.4839, 0.1275], ["O", 0.7527, 0.9454, 0.5183], ["Y", 0.7311, 0.4755, 0.6966]]}, "structure_after_r2scan": {"lattice_angstrom": [[11.178, 0.163, 0.106], [0.163, 11.479, -0.019], [0.106, -0.019, 11.945]], "sites_fractional": [["O", 0.3963, 0.0635, 0.307], ["O", 0.2423, 0.296, 0.7811], ["Y", 0.1269, 0.6749, 0.2321], ["Al", 0.3513, 0.3991, 0.7409], ["Al", 0.2117, 0.0469, 0.9739], ["O", 0.8315, 0.8589, 0.7149], ["O", 0.3619, 0.6765, 0.9952], ["Al", 0.9289, 0.2115, 0.1227], ["Al", 0.6182, 0.8045, 0.0888], ["O", 0.0028, 0.2196, 0.665], ["Al", 0.9746, 0.5656, 0.5181], ["N", 0.9236, 0.0452, 0.1045], ["O", 0.892, 0.4586, 0.5885], ["Al", 0.5511, 0.2117, 0.6668], ["Al", 0.2994, 0.1519, 0.7596], ["Al", 0.9841, 0.4853, 0.0243], ["Y", 0.7179, 0.7622, 0.5886], ["N", 0.0383, 0.0765, 0.4749], ["Al", 0.5494, 0.3851, 0.8761], ["O", 0.6138, 0.5191, 0.9032], ["O", 0.6276, 0.2655, 0.9296], ["O", 0.4763, 0.6454, 0.4014], ["Y", 0.6762, 0.5198, 0.0975], ["Al", 0.6801, 0.2818, 0.4719], ["O", 0.9793, 0.5888, 0.3611], ["O", 0.9608, 0.8847, 0.9129], ["O", 0.0446, 0.4681, 0.8742], ["Al", 0.9284, 0.3112, 0.5673], ["O", 0.3053, 0.7375, 0.2359], ["Y", 0.4484, 0.199, 0.0122], ["O", 0.6039, 0.7779, 0.939], ["O", 0.7119, 0.2939, 0.3315], ["Y", 0.4839, 0.6596, 0.8224], ["O", 0.875, 0.8527, 0.3064], ["O", 0.4165, 0.8291, 0.7758], ["Y", 0.8655, 0.4308, 0.3006], ["Al", 0.4133, 0.4011, 0.2282], ["N", 0.5679, 0.679, 0.1655], ["O", 0.3519, 0.2784, 0.1669], ["O", 0.3526, 0.5213, 0.1571], ["O", 0.7729, 0.2416, 0.1142], ["O", 0.5532, 0.206, 0.5155], ["O", 0.6747, 0.7615, 0.4031], ["Al", 0.7409, 0.2144, 0.8344], ["Y", 0.3172, 0.7698, 0.4222], ["O", 0.1211, 0.5348, 0.5549], ["O", 0.2946, 0.7067, 0.5965], ["O", 0.1979, 0.2089, 0.3323], ["N", 0.9062, 0.7111, 0.539], ["Y", 0.0227, 0.2823, 0.8456], ["Y", 0.4401, 0.9171, 0.9329], ["Al", 0.6519, 0.2653, 0.2045], ["Y", 0.8014, 0.7804, 0.8865], ["O", 0.8328, 0.6266, 0.7568], ["Y", 0.8481, 0.0494, 0.6148], ["O", 0.5684, 0.0475, 0.9419], ["O", 0.2412, 0.2202, 0.5542], ["O", 0.5651, 0.1472, 0.1604], ["O", 0.2251, 0.9008, 0.9277], ["Al", 0.2148, 0.5941, 0.6619], ["Al", 0.908, 0.8948, 0.1602], ["O", 0.0825, 0.1118, 0.9225], ["Al", 0.9708, 0.7811, 0.6641], ["O", 0.2755, 0.94, 0.5097], ["O", 0.5906, 0.6275, 0.66], ["O", 0.4078, 0.372, 0.9392], ["O", 0.3346, 0.0999, 0.8941], ["O", 0.7069, 0.5391, 0.2914], ["N", 0.517, 0.3618, 0.727], ["O", 0.8375, 0.1089, 0.8932], ["Y", 0.2392, 0.8649, 0.7039], ["O", 0.389, 0.4082, 0.3747], ["Al", 0.0461, 0.1953, 0.3696], ["Al", 0.6079, 0.6567, 0.3168], ["Al", 0.5205, 0.0164, 0.2276], ["Y", 0.2183, 0.3805, 0.465], ["O", 0.032, 0.8, 0.1321], ["O", 0.9283, 0.6427, 0.9519], ["Al", 0.1108, 0.9306, 0.4774], ["Y", 0.2749, 0.503, 0.9847], ["O", 0.3199, 0.4579, 0.606], ["Al", 0.957, 0.7531, 0.3989], ["O", 0.3089, 0.5456, 0.7951], ["Al", 0.4045, 0.6662, 0.1414], ["O", 0.8264, 0.3352, 0.7965], ["O", 0.5091, 0.9148, 0.1185], ["O", 0.0534, 0.8987, 0.6165], ["Al", 0.1191, 0.1358, 0.5976], ["Y", 0.0988, 0.7616, 0.9631], ["O", 0.8123, 0.223, 0.5289], ["Al", 0.9576, 0.0298, 0.9538], ["O", 0.1114, 0.5629, 0.0748], ["N", 0.087, 0.6919, 0.7505], ["Y", 0.49, 0.5081, 0.5237], ["O", 0.9632, 0.2503, 0.2582], ["O", 0.4277, 0.1214, 0.678], ["O", 0.2716, 0.0763, 0.1033], ["O", 0.7683, 0.8574, 0.0829], ["Y", 0.7147, 0.0639, 0.053], ["O", 0.0225, 0.3311, 0.4484], ["O", 0.6618, 0.4219, 0.5295], ["O", 0.6881, 0.149, 0.7123], ["Al", 0.7355, 0.8971, 0.3723], ["Al", 0.291, 0.1541, 0.2273], ["Al", 0.9752, 0.5921, 0.8142], ["O", 0.5611, 0.3856, 0.1665], ["O", 0.9962, 0.319, 0.0299], ["O", 0.656, 0.9835, 0.2848], ["Y", 0.3815, 0.1065, 0.4913], ["O", 0.1928, 0.0593, 0.7059], ["N", 0.1126, 0.7981, 0.3889], ["O", 0.8664, 0.4906, 0.1257], ["O", 0.748, 0.9433, 0.5109], ["Y", 0.7255, 0.4757, 0.7012]]}, "run_times": ["r²SCAN and HSE06 on the channel's crystal in our DFT code (4 atoms): 11 s on 16 vCPUs (Intel Xeon).", "melt, quench and vibrations of the glass with PET-MAD, 6 runs (114 atoms): 3,074 to 3,183 s each on 4 vCPUs (AMD EPYC).", "r²SCAN relaxation of the glass in our DFT code, 6 runs (114 atoms): 112 to 227 s each on 16 vCPUs (AMD EPYC).", "levels of the glass in our DFT code, once with HSE06 and twice with dielectric-dependent PBE0, 6 runs (114 atoms): 201 to 405 s each on 16 vCPUs (AMD EPYC, Intel Xeon).", "melt and quench of the insulator on the channel with PET-MAD, 10 runs (298 atoms): 1,437 to 3,565 s each on 16 vCPUs (AMD EPYC).", "r²SCAN relaxation of the stack in our DFT code, 10 runs (388 atoms): 409 to 1,476 s each on 16 vCPUs (AMD EPYC, Intel Xeon)."]}